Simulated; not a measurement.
{"formula": "Ba4Pt", "space_group": "P2/m", "property": "surface energy and work function", "of": {"face": "(1 0 0)", "termination": "Ba, with Ba at 0.28 Å and Pt at 1.92 Å beneath it as cut"}, "method": {"name": "r²SCAN+rVV10 on a slab", "program": "dft", "known_error": "In our r²SCAN tests on four faces of Fe and Ni, work functions were 0.25 to 1.0 eV too low, and Fe's mean surface energy matched measurement; other magnets' are untested."}, "notes": ["The slab was started in the crystal's magnetic order, and no other was tried at the face.", "The surface stress is rough: in our test on one face of a metal, it went from 0.8 to 1.9 N/m with the mesh and the thickness.", "Layers, chains or molecules can stay where the learned potential left them, with forces under the limit, so the outer atoms' moves are unsure.", "The cut breaks no bond between nearest neighbours.", "The slab is bare and stoichiometric. A learned potential (PET-OMat) chose its cut and starting positions, from which r²SCAN+rVV10 relaxed it. A reconstruction may have been missed, and no other thickness was tried.", "The values leave out spin–orbit coupling.", "The remaining notes are on the crystal's structure and ground state.", "r²SCAN+rVV10 can give a metal moments that are too large, or that the real one lacks, and can choose the wrong order."], "caution": "The crystal's structure or ground state is in some doubt; see the notes after the results.", "structure": {"cell": {"a": 7.5, "b": 4.677, "c": 7.517, "beta": 96.96}, "sites": [["Ba", "2m", 0.2584, 0, 0.7129], ["Ba", "2n", 0.2209, 0.5, 0.1956], ["Pt", "1a", 0, 0, 0]], "relaxed_in": "r²SCAN+rVV10", "starting_structure": "a calculated one from the Open Quantum Materials Database", "slab": {"atoms": 10, "thickness_A": 14.9, "surface_cell": {"a": 4.68, "b": 7.52, "gamma": 90.0}}}, "values": {"surface_energy_J_per_m2": 0.32, "work_function_eV": 2.48, "tensile_surface_stress_averaged_over_directions_N_per_m": -0.2, "outer_atoms_move_out_from_slab_middle_A": {"Ba": -0.08}}, "ground_state": {"method": "r²SCAN+rVV10", "program": "dft", "energy_above_hull_meV_per_atom": 0, "magnetic_order": "ferromagnetic", "kind_of_order_is_decided_in_this_method": false}, "notes_on_the_results": {"notes": ["The remaining notes are on the crystal's structure and ground state.", "The magnetic order is undecided, since no order with opposed spins was tried."]}, "run_times": {"this_property": ["The learned potential PET-OMat, first guess at the structure, which DFT may not use (5 atoms): 16 s on 4 vCPUs (Intel Xeon).", "The learned potential PET-OMat, screening and relaxations of candidate slabs, 3 runs (at most 96 atoms): from 19 s (1 face) to 75 s (12 faces) on 16 vCPUs, summing to 1.9 min.", "r²SCAN+rVV10 relaxation in a fixed cell, 3 runs (10 atoms, spin-polarised, cell with vacuum): from 86 s (40 k-points, 5 steps) to 2.2 min (32 k-points, 4 steps) on 16 vCPUs, summing to 5.2 min.", "r²SCAN+rVV10 single point, 6 runs (spin-polarised): from 46 s (10 atoms, 96 k-points, cell with vacuum) to 2.8 min (10 atoms, 72 k-points, cell with vacuum) on 16 vCPUs, summing to 10 min.", "Together these used 4.7 vCPU-hours.", "These runs were for 3 cuts of its faces together."]}}